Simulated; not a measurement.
{"formula": "Mn3Fe9Co", "space_group": "P1", "property": "Bader charges", "method": {"name": "r²SCAN, with Bader's analysis of the density", "program": "our DFT code", "known_error": "In our tests on over 100 crystals, our DFT code's and VASP's mean charges of an element differed by 0.01 e in the median, and by about 0.3 e at most, in perchlorates, where our DFT code's match a calculation with all the electrons."}, "notes": ["Sites are numbered by element in the order of the structure's list, and are given only where an element's atoms differ by 0.05 e or more.", "A Bader charge is not an oxidation state: in a salt it's usually smaller, and in an alloy it also counts how the atoms share the space.", "Our own script averages the atoms' charges, and gives any maximum of the density on a bond between two like atoms of a non-metal or metalloid to those atoms.", "Electrons between the atoms, as in an electride, count as an atom's unless the density has a maximum there.", "The remaining notes are on the crystal's structure and ground state.", "r²SCAN puts the magnetic metals Cr, Fe and Co too low in energy beside many of their compounds, so one that has been made can seem unstable, most of all where that element is among its competing phases.", "r²SCAN can give a metal moments that are too large, or that the real one lacks, and can choose the wrong order."], "structure": {"cell": {"a": 2.509, "b": 8.448, "c": 8.544, "alpha": 118.23, "beta": 95.84, "gamma": 95.53}, "sites": [["Mn", "1a", 0, 0, 0], ["Mn", "1a", 0.1955, 0.5324, 0.1517], ["Mn", "1a", 0.595, 0.7666, 0.0757], ["Fe", "1a", 0.0553, 0.8476, 0.3916], ["Fe", "1a", 0.139, 0.6836, 0.7581], ["Fe", "1a", 0.4049, 0.2305, 0.918], ["Fe", "1a", 0.4376, 0.0813, 0.3168], ["Fe", "1a", 0.5107, 0.918, 0.6908], ["Fe", "1a", 0.6737, 0.6122, 0.4602], ["Fe", "1a", 0.743, 0.4528, 0.834], ["Fe", "1a", 0.7982, 0.3027, 0.2345], ["Fe", "1a", 0.9114, 0.1504, 0.6118], ["Co", "1a", 0.2851, 0.3827, 0.538]], "relaxed_in": "r²SCAN", "starting_structure": "a calculated one from the Alexandria database"}, "values": {"mean_charges_e": {"Mn": 0.15, "Fe": -0.03, "Co": -0.18}, "charges_of_unlike_sites_e": {"Mn1": 0.18, "Mn2": 0.18, "Mn3": 0.11, "Fe1": -0.07, "Fe2": -0.04, "Fe3": -0.08, "Fe4": -0.03, "Fe5": -0.03, "Fe6": 0.0, "Fe7": -0.03, "Fe8": -0.05, "Fe9": 0.05}, "mean_basin_volumes_Å3": {"Mn": 12.1, "Fe": 12.0, "Co": 11.9}}, "ground_state": {"method": "r²SCAN", "program": "our DFT code", "energy_above_hull_meV_per_atom": 103, "magnetic_order": "ferrimagnetic"}, "run_times": {"this_property": ["Our DFT code, r²SCAN single point with Bader charges (13 atoms, 660 k-points, spin-polarised): 4.3 min on 16 vCPUs (AMD EPYC)."]}}